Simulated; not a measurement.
{"material": "P6₃/mmc Ti₃Al(0001) on P6₃/mmc PtSn(10-10)", "family": "joints between two conductors", "design": {"substrate": "PtSn", "film": "Ti3Al", "fit": 1}, "method": "One abrupt interface between two stoichiometric slabs in vacuum, at 0 K, with the film strained to the substrate. Each crystal was relaxed beforehand in r²SCAN+rVV10 in VASP. The learned potential PET-MAD ranked its faces and endings, and with D3 chose the arrangement, and but for a ferromagnet set the film's thinning and inner displacements and each slab's far face, which DFT holds as they are. r²SCAN+rVV10 in our DFT code (PAW, 480 eV, dipole correction) relaxed up to 6 Å on each side of the interface, and the same atoms of each slab alone, for up to three pairs of endings. The values are those of the pair with the highest work of separation less what its two cuts cost in the potential.", "check_against_measurements": {"summary": "The works were compared with published values for 30 pairs. The 6 pairs of solid elements, whose values rest on estimated surface energies, were 0.27 J/m² off (root mean square), but the 24 of a metal on a carbide, nitride or boride, mostly measured as liquid drops and then raised by 28% (the median by which the solid metals' calculated surface energies exceed their liquids' measured surface tensions), were 1.3 J/m² too high on average, and their differences hardly beat predicting none (1.15 against 1.26 J/m²). The work functions of 41 faces, nearly all of elements, were 0.31 eV off, and 0.11 eV too low on average. Works between other compounds, and the distance, are unchecked. About a fifth of the library was added after this comparison: most of its magnets, ordered alloys and semimetals, every crystal of over 24 atoms, and those with Pr, Nd or a noble gas.", "properties": {"work of separation": {"bar": "missed, with an error in a change of 1.18 J/m², against a bar of 0.45 and 1.44 for predicting no change", "least_change_taken_as_resolved": "1.45 J/m²"}, "contact potential": {"bar": "missed, with an error in a change of 0.41 eV, against a bar of 0.30 and 0.82 for predicting no change", "least_change_taken_as_resolved": "0.45 eV"}}}, "warnings": ["Nothing tests whether the two crystals would react, or whether this interface could be grown. Other faces, endings or oxygen contents can give very different values."], "substrate": {"formula": "PtSn", "space_group": "P6_3/mmc", "lattice_lengths_A": [4.128, 4.128, 5.466], "face": "(10-10)", "cells_in_the_ending": 1, "outer_planes_before_relaxing": "Sn, Pt₂ at 1.2 Å, Sn at 2.4 Å", "bare_work_function_eV": 4.54}, "film": {"formula": "Ti3Al", "space_group": "P6_3/mmc", "lattice_lengths_A": [5.74, 5.74, 4.624], "face": "(0001)", "cells_in_the_ending": 1, "outer_planes_before_relaxing": "Ti₃Al, Ti₃Al at 2.3 Å", "bare_work_function_eV": 4.4}, "fit": "4 cells of Ti₃Al(0001) on 5 of PtSn(10-10), with [11-20] along [0001], in 112.8 Å² and 160 atoms; the film is strained by +3.8% and −4.8% in the plane and +0.2% along its normal", "values": {"work_of_separation_J_per_m2": 2.85, "shortest_distance_across_A": 2.48, "contact_potential_eV": -0.14}, "standard_errors": {}, "definitions": {"work_of_separation_J_per_m2": "The energy to part the interface into two relaxed slabs, with the film still strained.", "shortest_distance_across_A": "The shortest distance between an atom of the substrate and one of the film.", "contact_potential_eV": "The film's work function less the substrate's, on the bare faces that join."}, "search": ["the learned potential PET-MAD, with D3's dispersion, relaxed 32 placings, and has a work of separation of 2.84 J/m² for this one", "PtSn ends, before relaxing and in one cell of its face, in Sn, Pt₂ at 1.2 Å, Sn at 2.4 Å", "Ti₃Al ends, before relaxing and in one cell of its face, in Ti₃Al, Ti₃Al at 2.3 Å"], "other_endings": [], "bonding": "shortest distance across 2.48 Å (Al–Pt, the film's atom first); contacts within 1.17 times their covalent radii and 0.7 Å of both atoms' shortest: Al–Pt 2.7 per nm² at 2.48–2.51 Å, Ti–Pt 16.8 per nm² at 2.51–3.23 Å, Al–Sn 1.8 per nm² at 2.56–3.01 Å, Ti–Sn 8.0 per nm² at 2.68–3.22 Å", "structure": {"cell_A": [[0.0, 5.466, 0.0], [-20.64, 0.0, 0.0], [0.0, 0.0, 38.4]], "symbols": "Sn Pt Pt Sn Sn Pt Pt Sn Sn Pt Pt Sn Sn Pt Pt Sn Sn Pt Pt Sn Sn Pt Pt Sn Sn Pt Pt Sn Sn Pt Pt Sn Sn Pt Pt Sn Sn Pt Pt Sn Sn Pt Pt Sn Sn Pt Pt Sn Sn Pt Pt Sn Sn Pt Pt Sn Sn Pt Pt Sn Sn Pt Pt Sn Sn Pt Pt Sn Sn Pt Pt Sn Sn Pt Pt Sn Sn Pt Pt Sn Ti Ti Ti Al Ti Ti Ti Al Ti Ti Ti Al Ti Ti Ti Al Ti Ti Ti Al Ti Ti Ti Al Ti Ti Ti Al Ti Ti Ti Al Ti Ti Ti Al Ti Ti Ti Al Ti Ti Ti Al Ti Ti Ti Al Ti Ti Ti Al Ti Ti Ti Al Ti Ti Ti Al Ti Ti Ti Al Ti Ti Ti Al Ti Ti Ti Al Ti Ti Ti Al Ti Ti Ti Al", "substrate_atoms": 80, "positions_from_the_learned_potential_A": [[-16.51, 1.37, 7.26], [-14.45, 5.45, 8.32], [-14.45, 2.76, 8.31], [-12.39, 4.1, 9.45], [-14.45, 1.37, 10.65], [-16.51, 5.47, 11.83], [-16.51, 2.73, 11.83], [-14.45, 4.1, 13.0], [-16.51, 1.37, 14.2], [-14.49, 0.04, 15.43], [-14.45, 2.75, 15.36], [-12.39, 4.18, 16.45], [-14.53, 1.42, 17.86], [-16.79, 0.25, 19.88], [-16.59, 2.86, 19.04], [-14.45, 4.32, 19.61], [-12.39, 1.37, 7.26], [-10.32, 5.45, 8.32], [-10.32, 2.76, 8.31], [-8.26, 4.1, 9.45], [-10.32, 1.37, 10.65], [-12.39, 5.47, 11.83], [-12.38, 2.73, 11.83], [-10.32, 4.1, 13.0], [-12.38, 1.37, 14.2], [-10.32, 0.05, 15.39], [-10.32, 2.77, 15.34], [-8.25, 4.19, 16.44], [-10.34, 1.41, 17.77], [-12.32, 0.43, 19.57], [-12.41, 2.94, 18.72], [-10.32, 4.14, 19.71], [-8.26, 1.37, 7.26], [-6.2, 5.45, 8.32], [-6.2, 2.76, 8.31], [-4.13, 4.1, 9.45], [-6.19, 1.37, 10.65], [-8.26, 5.47, 11.83], [-8.26, 2.73, 11.83], [-6.19, 4.1, 13.0], [-8.26, 1.37, 14.2], [-6.15, 0.04, 15.44], [-6.19, 2.75, 15.37], [-4.14, 4.1, 16.63], [-6.09, 1.42, 17.88], [-8.35, 0.43, 19.57], [-8.25, 2.93, 18.69], [-6.25, 4.29, 19.67], [-4.13, 1.37, 7.26], [-2.07, 5.45, 8.32], [-2.07, 2.76, 8.31], [-0.0, 4.1, 9.45], [-2.06, 1.37, 10.65], [-4.13, 5.47, 11.83], [-4.13, 2.73, 11.83], [-2.06, 4.1, 13.0], [-4.13, 1.37, 14.2], [-2.09, 5.46, 15.44], [-2.14, 2.7, 15.34], [-0.0, 3.88, 16.22], [-2.19, 1.45, 17.81], [-3.96, 0.29, 19.81], [-4.05, 2.92, 19.08], [-1.74, 4.21, 19.66], [-0.0, 1.37, 7.26], [-18.58, 5.45, 8.32], [-18.58, 2.76, 8.31], [-16.51, 4.1, 9.45], [-18.57, 1.37, 10.65], [-0.0, 5.47, 11.83], [-0.0, 2.73, 11.83], [-18.58, 4.1, 13.0], [-20.64, 1.37, 14.2], [-18.55, 5.45, 15.43], [-18.5, 2.7, 15.33], [-16.5, 4.08, 16.62], [-18.47, 1.42, 17.8], [-0.0, 5.42, 18.19], [-0.08, 2.11, 19.74], [-18.93, 4.11, 19.62], [-7.71, 2.06, 31.04], [-5.29, 3.38, 31.03], [-7.71, 4.69, 31.05], [-5.14, 0.64, 31.14], [-4.21, 2.02, 28.82], [-6.71, 0.64, 28.81], [-4.21, 4.74, 28.82], [-6.84, 3.38, 28.76], [-7.76, 2.02, 26.47], [-5.27, 3.38, 26.47], [-7.77, 4.75, 26.47], [-5.15, 0.65, 26.47], [-4.11, 2.02, 24.1], [-6.7, 0.7, 24.14], [-4.29, 4.77, 24.25], [-6.86, 3.4, 24.15], [-7.79, 2.03, 21.65], [-5.2, 3.37, 21.99], [-7.85, 4.76, 21.94], [-5.22, 0.66, 21.93], [-2.55, 4.79, 31.04], [-0.13, 0.64, 31.03], [-2.55, 1.96, 31.05], [-20.62, 3.38, 31.14], [-19.69, 4.75, 28.82], [-1.55, 3.38, 28.81], [-19.69, 2.01, 28.82], [-1.68, 0.65, 28.76], [-2.6, 4.76, 26.47], [-0.11, 0.64, 26.47], [-2.61, 2.01, 26.47], [-20.63, 3.38, 26.47], [-19.79, 4.71, 24.19], [-1.56, 3.31, 24.18], [-19.62, 1.95, 24.11], [-1.66, 0.63, 24.15], [-2.75, 4.7, 22.1], [-0.08, 0.59, 21.8], [-2.57, 1.93, 21.58], [-0.0, 3.33, 21.96], [-18.03, 2.06, 31.04], [-15.61, 3.38, 31.03], [-18.03, 4.69, 31.05], [-15.46, 0.64, 31.14], [-14.53, 2.02, 28.82], [-17.03, 0.64, 28.81], [-14.53, 4.74, 28.82], [-17.16, 3.38, 28.76], [-18.08, 2.02, 26.47], [-15.59, 3.38, 26.47], [-18.09, 4.75, 26.47], [-15.47, 0.65, 26.47], [-14.48, 2.02, 24.11], [-17.01, 0.68, 24.19], [-14.58, 4.75, 24.17], [-17.17, 3.37, 24.18], [-18.1, 2.02, 21.61], [-15.66, 3.44, 21.91], [-18.07, 4.85, 22.1], [-15.44, 0.7, 21.92], [-12.87, 4.79, 31.04], [-10.45, 0.64, 31.03], [-12.87, 1.96, 31.05], [-10.3, 3.38, 31.14], [-9.37, 4.75, 28.82], [-11.87, 3.38, 28.81], [-9.37, 2.01, 28.82], [-12.0, 0.65, 28.76], [-12.92, 4.76, 26.47], [-10.43, 0.64, 26.47], [-12.93, 2.01, 26.47], [-10.31, 3.38, 26.47], [-9.43, 4.77, 24.23], [-11.92, 3.37, 24.24], [-9.3, 1.99, 24.18], [-11.98, 0.66, 24.13], [-12.88, 4.74, 21.93], [-10.4, 0.64, 21.82], [-12.89, 2.02, 21.67], [-10.35, 3.33, 22.2]], "relaxed_positions_A": [[-16.51, 1.37, 7.26], [-14.45, 5.45, 8.32], [-14.45, 2.76, 8.31], [-12.39, 4.1, 9.45], [-14.45, 1.37, 10.65], [-16.51, 5.47, 11.83], [-16.51, 2.73, 11.83], [-14.45, 4.1, 13.0], [-16.51, 1.37, 14.2], [-14.48, 0.04, 15.44], [-14.45, 2.75, 15.36], [-12.41, 4.14, 16.54], [-14.61, 1.44, 17.85], [-16.78, 0.27, 19.92], [-16.56, 2.93, 19.12], [-14.35, 4.5, 19.57], [-12.39, 1.37, 7.26], [-10.32, 5.45, 8.32], [-10.32, 2.76, 8.31], [-8.26, 4.1, 9.45], [-10.32, 1.37, 10.65], [-12.39, 5.47, 11.83], [-12.38, 2.73, 11.83], [-10.32, 4.1, 13.0], [-12.38, 1.37, 14.2], [-10.34, 0.01, 15.36], [-10.33, 2.75, 15.35], [-8.23, 4.19, 16.45], [-10.38, 1.33, 17.7], [-11.96, 0.31, 19.74], [-12.5, 2.77, 18.79], [-10.24, 3.69, 19.82], [-8.26, 1.37, 7.26], [-6.2, 5.45, 8.32], [-6.2, 2.76, 8.31], [-4.13, 4.1, 9.45], [-6.19, 1.37, 10.65], [-8.26, 5.47, 11.83], [-8.26, 2.73, 11.83], [-6.19, 4.1, 13.0], [-8.26, 1.37, 14.2], [-6.13, 0.04, 15.42], [-6.17, 2.75, 15.37], [-4.13, 4.11, 16.67], [-5.96, 1.41, 17.85], [-8.77, 0.47, 19.86], [-8.15, 2.71, 18.56], [-6.49, 4.43, 19.61], [-4.13, 1.37, 7.26], [-2.07, 5.45, 8.32], [-2.07, 2.76, 8.31], [-0.0, 4.1, 9.45], [-2.06, 1.37, 10.65], [-4.13, 5.47, 11.83], [-4.13, 2.73, 11.83], [-2.06, 4.1, 13.0], [-4.13, 1.37, 14.2], [-2.09, 5.47, 15.42], [-2.14, 2.71, 15.36], [0.0, 3.92, 16.26], [-2.24, 1.49, 17.87], [-4.1, 0.3, 19.77], [-4.1, 3.0, 19.24], [-1.76, 4.32, 19.68], [-0.0, 1.37, 7.26], [-18.58, 5.45, 8.32], [-18.58, 2.76, 8.31], [-16.51, 4.1, 9.45], [-18.57, 1.37, 10.65], [-0.0, 5.47, 11.83], [-0.0, 2.73, 11.83], [-18.58, 4.1, 13.0], [-20.64, 1.37, 14.2], [-18.54, 5.46, 15.41], [-18.51, 2.7, 15.35], [-16.51, 4.1, 16.62], [-18.42, 1.42, 17.83], [0.01, 5.49, 18.21], [-0.19, 2.12, 19.84], [-18.97, 4.08, 19.61], [-7.73, 2.09, 31.1], [-5.31, 3.4, 31.09], [-7.73, 4.72, 31.1], [-5.16, 0.67, 31.2], [-4.23, 2.04, 28.88], [-6.73, 0.67, 28.87], [-4.23, 4.77, 28.87], [-6.86, 3.41, 28.82], [-7.77, 2.05, 26.53], [-5.29, 3.41, 26.53], [-7.78, 4.77, 26.53], [-5.17, 0.67, 26.53], [-4.11, 2.08, 24.09], [-6.7, 0.76, 24.18], [-4.34, 4.78, 24.24], [-6.85, 3.43, 24.21], [-7.83, 2.13, 21.73], [-5.25, 3.47, 21.89], [-7.84, 4.83, 22.06], [-5.18, 0.73, 21.96], [-2.57, 4.82, 31.1], [-0.15, 0.67, 31.09], [-2.57, 1.99, 31.1], [-20.64, 3.4, 31.2], [-19.71, 4.78, 28.88], [-1.57, 3.4, 28.87], [-19.71, 2.04, 28.87], [-1.7, 0.67, 28.82], [-2.61, 4.78, 26.53], [-0.13, 0.67, 26.53], [-2.62, 2.04, 26.53], [-20.65, 3.41, 26.53], [-19.78, 4.76, 24.22], [-1.57, 3.34, 24.21], [-19.61, 2.0, 24.16], [-1.68, 0.67, 24.2], [-2.74, 4.72, 22.13], [-0.13, 0.63, 21.86], [-2.58, 1.93, 21.56], [-0.0, 3.36, 22.01], [-18.05, 2.09, 31.1], [-15.63, 3.4, 31.09], [-18.05, 4.72, 31.1], [-15.48, 0.67, 31.2], [-14.55, 2.04, 28.88], [-17.05, 0.67, 28.87], [-14.55, 4.77, 28.87], [-17.18, 3.41, 28.82], [-18.09, 2.05, 26.53], [-15.61, 3.41, 26.53], [-18.1, 4.77, 26.53], [-15.49, 0.67, 26.53], [-14.49, 2.06, 24.11], [-17.02, 0.72, 24.21], [-14.63, 4.75, 24.2], [-17.17, 3.4, 24.21], [-18.09, 2.04, 21.69], [-15.67, 3.46, 21.84], [-18.09, 4.85, 22.08], [-15.44, 0.71, 21.96], [-12.89, 4.82, 31.1], [-10.47, 0.67, 31.09], [-12.89, 1.99, 31.1], [-10.32, 3.4, 31.2], [-9.39, 4.78, 28.88], [-11.89, 3.4, 28.87], [-9.39, 2.04, 28.87], [-12.02, 0.67, 28.82], [-12.93, 4.78, 26.53], [-10.45, 0.67, 26.53], [-12.94, 2.04, 26.53], [-10.33, 3.41, 26.53], [-9.45, 4.79, 24.31], [-11.96, 3.38, 24.31], [-9.23, 1.98, 24.24], [-12.02, 0.69, 24.2], [-12.94, 4.74, 22.02], [-10.43, 0.68, 21.9], [-12.86, 2.02, 21.68], [-10.34, 3.33, 22.35]], "largest_force_eV_per_A": 0.141}, "run_times": ["structure search with the learned potential PET-MAD and D3 (160 atoms): 399 s on 16 vCPUs (AMD EPYC).", "r²SCAN+rVV10 relaxation of a slab in our DFT code, 3 runs (80 to 160 atoms): 187 to 2,549 s each on 16 vCPUs (AMD EPYC, Intel Xeon).", "r²SCAN+rVV10 single point of a slab in our DFT code (160 atoms): 182 s on 60 vCPUs (AMD EPYC).", "r²SCAN+rVV10 single point of a slab in our DFT code, 2 runs (80 atoms): 88 to 92 s each on 16 vCPUs (AMD EPYC, Intel Xeon)."]}